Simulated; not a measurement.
{"formula": "Li2MgSiO4", "space_group": "P2_1/c", "property": "orbital make-up of the electronic states", "method": {"name": "r²SCAN, with Löwdin's projections of the states", "program": "our DFT code", "known_error": "In our tests on 61 crystals, our DFT code and VASP agreed within 0.05 eV on a centre and 1 point on a share nine times in ten, but another choice of orbitals often changes a share by 10 to 60% of itself, and typically moves a centre by 0.1 eV, or by 0.3 for an early metal's d and 0.7 for a metal's p."}, "notes": ["Our DFT code projects the states on free atoms' orbitals, made orthogonal by Löwdin's method, and our own script averages over energy, so counts and shares are approximate.", "A shell's centre is the mean energy of the middle 80% of its filled states, over all its element's atoms, and its marks are the means around their 10% and 90% points. Its count includes its share of the bonds, so a formally empty shell has one too.", "What a shell has below the lowest energy that is counted, as in the 2s bands of N, O and F, is left out, so its count can be short.", "Energies are from the valence-band top, and states are counted down to −12 eV. A shell may have gaps between its marks, so its centre is a mean and needn't be a level. Weight in a distant band can pull a mark far out, and the centre too.", "The shares of the highest filled and the lowest empty state are means over any states that are degenerate with them. Those within 0.3 eV can differ, since a flatter band nearby can outweigh that state.", "The remaining notes are on the crystal's structure and ground state.", "The gap in r²SCAN is typically 20 to 30% too narrow, by our tests."], "caution": "Some of these results are doubtful; see the notes after them.", "values": {"filled_shells": {"Si 3p": {"electrons_per_atom": 0.9, "centre_eV": -3.47, "lower_mark_eV": -4.1, "upper_mark_eV": -2.2}, "O 2p": {"electrons_per_atom": 5.3, "centre_eV": -1.89, "lower_mark_eV": -4.3, "upper_mark_eV": -0.3}}, "shares_within_0.3_eV_of_the_valence_band_top_percent": {"O 2p": 98, "the rest": 2}, "shares_within_0.3_eV_of_the_conduction_band_bottom_percent": {"O 2p": 3, "the rest": 97}, "shares_of_the_highest_filled_state_percent": {"O 2p": 99, "the rest": 1}, "shares_of_the_lowest_empty_state_percent": {"O 2p": 1, "the rest": 99}}, "structure": {"cell": {"a": 4.982, "b": 10.675, "c": 7.974, "beta": 128.15}, "sites": [["Li", "4e", 0.0343, 0.0742, 0.2373], ["Li", "4e", 0.1884, 0.1621, 0.9969], ["Mg", "4e", 0.3089, 0.6652, 0.0005], ["Si", "4e", 0.4357, 0.0866, 0.749], ["O", "4e", 0.1054, 0.0902, 0.7473], ["O", "4e", 0.2455, 0.6605, 0.5391], ["O", "4e", 0.329, 0.1593, 0.5336], ["O", "4e", 0.4566, 0.0579, 0.2489]], "relaxed_in": "r²SCAN", "starting_structure": "a measured one from the Crystallography Open Database"}, "ground_state": {"method": "r²SCAN", "program": "our DFT code", "energy_above_hull_meV_per_atom": 0, "magnetic_order": "none"}, "notes_on_the_results": {"notes": ["The rest of the states lies in shells that aren't named, such as most elements' outer s, or in no orbital, as between the atoms. At the conduction-band bottom it is so large that the named shells are a poor description. Most metals' empty p shells aren't projected on, so their neighbours' counts and shares take in part of that weight."]}, "run_times": {"this_property": ["Our DFT code, r²SCAN single point with density of states (32 atoms, 60 k-points, 594-point k-mesh for the density of states): 43 s on 16 vCPUs (AMD EPYC)."]}}